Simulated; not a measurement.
{"formula": "CdS", "space_group": "P6_3mc", "property": "point defect", "of": {"defect": "In on Cd's site", "site": ["Cd", "2b", "1/3", "2/3", 0.1665]}, "method": {"name": "HSE06 supercell at one k-point, with the atoms held where r²SCAN+rVV10 left them after a search in PBEsol, and corrected for its size", "program": "VASP 6.6.1, with our DFT code for the band gap and the permittivities, and pydefect 0.10.1 for the correction"}, "notes": ["Charges from +1 to −1 were calculated, in a supercell of 84 atoms whose images lie 11.0 Å apart. There, at one mean-value k-point, away from Γ, VASP relaxed 13 defect structures with PBEsol, and then, with r²SCAN+rVV10, the best at each charge that the defect held. A relaxation stops, often at its first step in the second functional, once it is predicted to gain under 4 meV more in the first or 8 meV in the second, and that gain is counted. One that runs out of steps may have up to 50 meV left. The size correction (after Kumagai and Oba) uses a static permittivity of 8.8 to 8.9 by axis. Of three sites it is on the one that is lowest at a charge of +1, by 0.01 and 0.02 eV in PBEsol. Its other charges were started only there, and on another site its levels may differ.", "Only the nearest neighbours are listed, so longer bonds may be left out.", "A shallow level's depth isn't the hybrid's own, since the model takes its mass and permittivity from the study in r²SCAN.", "The remaining notes are on the crystal's structure and ground state.", "A crystal with this formula and space group has been made, but this one began from another, predicted structure, and needn't have the same arrangement of atoms.", "The gap in r²SCAN+rVV10 is typically 20 to 30% too narrow, by our tests."], "values": {"host_band_gap_eV": 2.17, "stable_charges": [1, 0], "transition_levels": [{"charges": "+1/0", "above_valence_band_eV": 2.14, "below_conduction_band_eV": 0.03, "kind": "shallow donor"}]}, "structure": {"cell": {"a": 4.139, "c": 20.245}, "sites": [["Cd", "2a", 0, 0, 0], ["Cd", "2b", "1/3", "2/3", 0.1665], ["Cd", "2b", "1/3", "2/3", 0.8332], ["S", "2a", 0, 0, 0.1252], ["S", "2b", "1/3", "2/3", 0.2917], ["S", "2b", "1/3", "2/3", 0.9584]], "relaxed_in": "r²SCAN+rVV10", "starting_structure": "a calculated one from the Alexandria database"}, "ground_state": {"method": "r²SCAN+rVV10", "program": "our DFT code", "energy_above_hull_meV_per_atom": 0, "magnetic_order": "none"}, "notes_on_the_results": {"notes": ["VASP then ran HSE06 on two of the defect's structures and on the perfect cell, with the atoms held. Those are the states that were stable in r²SCAN or might become so, and the hybrid hasn't tested any other charge. The valence-band top is the perfect cell's highest level, moved by r²SCAN's step from its k-point to the true top, and the gap of 2.2 eV is HSE06's by our DFT code.", "As the Fermi level rises through the gap, the defect's charge goes from +1 to 0. (+1/0) is shallow: no deeper state of its electron was found, and a hydrogen-like model with a calculated band mass of 0.16 free-electron masses binds it by roughly 0.028 eV. No negative state was found to be stable in the gap.", "Counting from the valence-band top, the study from r²SCAN+rVV10's energies, in the same gap, has (+1/0) shallow, about 0.028 eV from the conduction-band bottom by a hydrogen-like model.", "At a charge of +1, it has 4 S at 2.46 Å, where Cd had 4 S at 2.53 Å.", "At a charge of −1 the extra electrons spread widely from each of the search's usual starting structures that settled in PBEsol, whose conduction band lies too low. So four distorted starting structures were relaxed again at a k-point where that band lies 0.60 eV higher. The lowest structure that kept those electrons localised was relaxed in r²SCAN+rVV10 at the usual k-point, and kept them there too."], "on_the_method": {"known_error": "Twenty donors' levels were 0.13 eV from measured ones on average, but the eight deeper than 0.1 eV were 0.3 off and the worst 1.2."}}, "run_times": {"this_property": ["Our DFT code, r²SCAN single point, 2 runs (12 atoms): 14 s (72 k-points) and 17 s (162 k-points) on 4 vCPUs (Intel Xeon).", "Our DFT code, r²SCAN single point with band energies, 2 runs (12 atoms, 72 k-points): 14 s (bands at 3 k-points) and 25 s (bands at 32 k-points) on 4 vCPUs (Intel Xeon).", "Our DFT code, HSE06 single point (12 atoms, 72 k-points): 48 s on 16 vCPUs (AMD EPYC).", "Our DFT code, r²SCAN single point with band energies (12 atoms, 98 k-points, bands at 4 k-points): 17 s on 4 vCPUs (AMD EPYC).", "Our DFT code, r²SCAN DFPT Γ-point phonons, permittivity and Born charges with their ground state (12 atoms, 98 k-points, 200-point k-mesh for the density and further k-points of its own for the field's response): 59 s on 16 vCPUs (AMD EPYC).", "pydefect, finite-size charge corrections, 19 runs: 2 to 5 s each on 4 vCPUs, summing to 56 s.", "Its runs, timed or not, include those on the perfect crystal, and the semilocal search for the defect's structures."]}}